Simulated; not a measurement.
{"formula": "Ni2Ge", "space_group": "Pmmn", "property": "relaxed structure and formation energy", "method": {"name": "r²SCAN", "program": "dft", "known_error": "On alloys and other crystals with few anions or none in our tests, it missed measured formation enthalpies by 0.05 eV per atom and volumes by 1.5% on average. Its competing phases and elements may have used any of our builds. Put on one zero, their energies agreed within 0.13 meV per atom in nine of ten, but about one magnetic run in fifty ended in another state."}, "notes": ["A learned potential took the relaxation's first steps, and DFT finished it. No distortion of lower symmetry was looked for, except any that an order of spins or orbitals brings, so the crystal may be unstable against one.", "The hull is built from a list of measured and predicted phases of these elements, in the same method. Most of those were relaxed by a learned potential and then loosely by DFT, which in a few left the potential's cell as it was.", "In our tests the cohesive energies of 22 transition metals missed by 0.4 eV per atom on average, and a compound carries its elements' errors in proportion.", "The states at the Fermi level are averaged over about 0.1 eV.", "A label such as Ni1 counts that element's sites, in the structure's order.", "The formation energy is relative to ferromagnetic fcc Ni and diamond Ge."], "structure": {"origin_choice": 2, "cell": {"a": 2.841, "b": 3.818, "c": 6.497}, "sites": [["Ni", "2a", 0.25, 0.25, 0.1138], ["Ni", "2b", 0.25, 0.75, 0.5481], ["Ge", "2a", 0.25, 0.25, 0.758]], "relaxed_in": "r²SCAN", "before_relaxation": {"source": "a calculated one from the Alexandria database", "space_group": "Pmmn", "origin_choice": 2, "cell": {"a": 2.867, "b": 3.857, "c": 6.599}, "sites": [["Ni", "2a", 0.25, 0.25, 0.1122], ["Ni", "2b", 0.25, 0.75, 0.5501], ["Ge", "2a", 0.25, 0.25, 0.7576]]}}, "values": {"formation_energy_eV_per_atom": -0.221, "energy_above_hull_meV_per_atom": 40, "cohesive_energy_eV_per_atom": 4.62, "band_gap_eV": 0.0, "states_at_fermi_level_per_eV_per_atom": 0.36, "unenhanced_sommerfeld_coefficient_mJ_per_K2_per_mol_of_atoms": 0.84, "density_g_per_cm3": 8.96, "volume_Å3_per_atom": 11.74, "magnetic_order": "none", "dimensions_of_bonding": 3, "is_polar": false, "nearest_neighbours_Å": {"Ni–Ge": 2.31}, "neighbours": {"Ni1": "5 Ge (1 at 2.31 and 4 at 2.52 Å) and 8 Ni (2 at 2.62, 4 at 2.80 and 2 at 2.84 Å)", "Ni2": "4 Ge (2 at 2.35 and 2 at 2.44 Å) and 8 Ni (4 at 2.46, 2 at 2.62 and 2 at 2.84 Å) [anticuboctahedron]", "Ge": "9 Ni at 2.31 to 2.52 Å and 2 Ge at 2.84 Å"}, "lowest_mixture_of_other_formulas": [{"formula": "Ni5Ge3", "space_group": "C2/c", "share_of_atoms": 0.667, "formation_energy_eV_per_atom": -0.27, "structure_is_from": "the Materials Project"}, {"formula": "Ni3Ge", "space_group": "Pm-3m", "share_of_atoms": 0.333, "formation_energy_eV_per_atom": -0.244, "structure_is_from": "the Materials Project"}], "energy_above_that_mixture_meV_per_atom": 40}, "measured": ["Measured on Ni2Ge (Pnma): formation enthalpy -26.3 kcal/mol (298 K).", "Measured on Ni2Ge (Pnma): formation enthalpy -110.1 kJ/mol."], "notes_on_the_results": {"notes": ["Another structure of this formula, one from the Materials Project in space group Pnma, lies 38 meV per atom below the crystal. That structure has a formation energy of −0.258 eV per atom and 11.6 Å³ per atom, and is listed with 12 atoms in its primitive cell. On its own mesh of k-points, that structure's gap is zero in r²SCAN. The Materials Project or the COD lists a sample in that space group.", "No lower state came from starting with parallel spins."]}, "run_times": {"relaxation_and_ground_state": ["The learned potential PET-OMat, first guess at the structure, which DFT may not use (6 atoms): 11 s on 4 vCPUs (AMD EPYC).", "r²SCAN single point, 5 runs (6 atoms): from 7 s (432 k-points, light settings) to 14 s (1,296 k-points) on 4 vCPUs (AMD EPYC), summing to 54 s.", "r²SCAN relaxation (6 atoms, 504 k-points, 7 steps): 14 s on 4 vCPUs (AMD EPYC).", "r²SCAN single point with band energies (6 atoms, 630 k-points, bands at 464 k-points): 8 s on 16 vCPUs (AMD EPYC).", "Together these used 7.4 vCPU-minutes."]}}